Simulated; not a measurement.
{"step": "CCN* → CN* + C*", "face": "NiSi₂(111)", "about": "Part of a survey of atoms and small clusters of C, B, Si and P, some with N or O, which a precursor or co-reactant might leave in the thermal atomic layer deposition of NiSi2 on itself. The slab was cut from the crystal at rev-vdW-DF2's lattice (a = 5.437 Å), and is 10.9 Å thick, with its lowest 50% of atoms held and Si outermost. In rev-vdW-DF2 it had the lowest surface energy of 18 endings of 9 low-index faces that aren't polar, each in its smallest cell, at chemical potentials midway between those of the film's equilibria with its two neighbouring solids. In rev-vdW-DF2's tests of this slab with Cl, CO and an adatom, a finer k-mesh than the energies' moved an energy of adsorption by up to 0.02 eV (2.5%), a wider cell (where the site was the same) by 0.009 eV (1.1%), and more held layers by 0.01 eV (1.2%), where the percentages are of those energies' mean size.", "method": "Plane-wave PAW DFT in our DFT code. rev-vdW-DF2 made the structures and vibrations, from starts that learned potentials proposed, and r²SCAN+rVV10, optB88-vdW and RPBE are single points on those structures. optB88-vdW is close kin to rev-vdW-DF2, so their agreement shows little, and RPBE has no dispersion, so it binds large fragments too weakly. A star marks what is adsorbed. Each fragment is alone in its cell on a clean face, where a film that grows is crowded and rough. Energies are electronic, with no zero-point energy unless they say so. The slab is Ni36Si72, with its lowest 54 atoms held, in a cell of 1.15 nm² by 27.5 Å, with a dipole correction. Its k-mesh is 2×2 shifted for structures and 3×3 shifted for energies, which are extrapolated from a Gaussian smearing of 0.2 eV. Each energy had a search for lower electronic states. rev-vdW-DF2's also tested for a magnet, and the other methods have spin only where it found one. Wavenumbers are with the slab held still, so by the reduced mass the stretch of a bond to one of its atoms is too low, by up to about half where that atom is much the lighter. Reactants and products are each at their lowest found, and apart, from runs that aren't among those timed here. Atoms count as bonded within 1.22 times the sum of their covalent radii plus 0.1 Å, and hollows of different stacking aren't told apart.", "search": "The learned potential PET-MAD began 18 scans and 40 guesses with the bonds half made, and refined the lowest, which it also tried at 24 other places. Another learned potential climbed from 32 copies of the lowest tops. DFT tried 3 of the lowest paths, and a lower one may exist. Moves between sites and conformers are taken to be faster than the step. One calculator jumped between all these structures, which is the likely cause of any warning on its trajectory's energy.", "known_errors": ["Against 15 barriers of small molecules on Ru, Rh, Ir and NiAl, derived from measurements (three are those of functionals that match molecular beams, one of them RPBE), the mean absolute error was 0.41 eV (46% of the mean size) in rev-vdW-DF2, 0.50 (55%) in r²SCAN+rVV10, 0.35 (39%) in optB88-vdW and 0.16 (18%) in RPBE. On average rev-vdW-DF2 put the 7 from the gas 0.56 eV (77%) too low, the 5 splittings on the surface 0.29 eV (31%) too low and the 3 recombinations 0.28 eV (22%) too high. In rev-vdW-DF2, 29 differences between them of over 0.2 eV (0.87 on average) were 58% off, and 86% had the right sign. So rev-vdW-DF2 missed our pass mark (0.2 eV and 25%, with differences under 50% off and 85% right in sign). RPBE met it. Trends between faces are barely tested. No measured case had a halogen, a precursor or a large ligand, or was on Mo or a silicide.", "No measured case had B, Si, P, a bare cluster or a C–C scission, and the error in an energy of formation grows with each atom.", "A random 162 steps were searched again on PET-MAD alone, about three times as hard and from another seed. In rev-vdW-DF2 its top was over 0.1 eV lower (about 14% of a typical barrier) in 24, and that much higher in 11. Only 10 of the lower ones were converged saddles that lead to the products, and those were at most 0.5 eV lower.", "As a test of the program alone, VASP made r²SCAN+rVV10 single points on the same structures for 1099 steps of smaller fragments without spin. Its barriers differed from our DFT code's by a mean 0.004 eV (0.6% of their mean size), and by at most 0.03."], "outcome": "The top is a saddle that was converged on DFT's forces, with a negative curvature along its mode. DFT relaxations from its two sides gave the structures before and after it. Those could stop at 0.05 eV/Å, so either may be a shelf and no true minimum.", "top_above_the_reactants_eV": {"rev-vdW-DF2": 2.02, "r²SCAN+rVV10": 2.31, "optB88-vdW": 1.91, "RPBE": 1.82, "range": "0.49 eV, 24% of their mean size (0.40 eV without RPBE)"}, "reaction_energy_eV": {"rev-vdW-DF2": 1.17, "r²SCAN+rVV10": 1.45, "optB88-vdW": 1.0, "RPBE": 0.86, "range": "0.59 eV, 53% of their mean size (0.45 eV without RPBE)", "signs": "agree"}, "rates": {"about": "By transition-state theory, at kT/h over the highest in free energy of the top and the two sides, with no tunnelling, diffusion or count of equivalent paths. Where two fragments meet, a constant is per site, and is to be multiplied by both coverages. The adsorbate's atoms vibrate harmonically on a rigid slab, with imaginary modes and those under 50 cm⁻¹ raised to that, which understates the entropy of what is loosely bound.", "°C": [200, 300, 400], "forward": {"rev-vdW-DF2_zero_point_change_to_the_top_eV": -0.08, "rev-vdW-DF2_prefactor_over_the_top_at_300_°C_per_s": "6.2e+13", "log10_rate_constant_per_s": {"rev-vdW-DF2": [-6.9, -3.2, -0.6], "r²SCAN+rVV10": [-10.0, -5.8, -2.8], "optB88-vdW": [-5.7, -2.2, 0.2], "RPBE": [-4.8, -1.5, 0.9], "range": [5.2, 4.3, 3.7], "range_without_RPBE": [4.3, 3.6, 3.0]}}, "backward": {"rev-vdW-DF2_zero_point_change_to_the_top_eV": -0.03, "rev-vdW-DF2_prefactor_over_the_top_at_300_°C_per_s": "3.2e+12", "log10_rate_constant_per_s": {"rev-vdW-DF2": [3.8, 5.4, 6.4], "r²SCAN+rVV10": [3.7, 5.2, 6.3], "optB88-vdW": [3.1, 4.8, 5.9], "RPBE": [2.5, 4.3, 5.5], "range": [1.3, 1.1, 0.9], "range_without_RPBE": [0.7, 0.6, 0.5]}}}, "in_rev-vdW-DF2": {"apart": {"CCN*": "C to 1 Ni and 2 Si; C to 1 Si; N to 1 Si", "C*": "C to 1 Ni and 3 Si", "CN*": "C to 1 Si"}, "along_the_path": {"before": {"eV_against_the_top_on_the_structures_mesh": -1.65, "parting_C1–C2_Å": 1.41, "bonded": "C to 1 Ni and 2 Si"}, "top": {"eV_against_the_top_on_the_structures_mesh": 0.0, "parting_C1–C2_Å": 2.17, "bonded": "C to 1 Ni and 2 Si; C to 1 Si"}, "after": {"eV_against_the_top_on_the_structures_mesh": -0.32, "parting_C1–C2_Å": 3.44, "bonded": "C to 1 Ni and 3 Si; C to 1 Si"}}, "at_the_top": {"bonds_to_the_slab_Å": {"C1–Si(s)": [1.91, 1.91], "C1–Ni(s)": [1.99], "C2–Si(s)": [1.9]}, "own_bonds_Å": {"C2–N3": 1.18}, "bader_charge_e": -2.27, "bader_charges_e": {"C1": -1.48, "C2": 0.29, "N3": -1.08}, "work_function_eV": {"clean": 4.74, "with_it": 5.64}, "d_band_centre_of_the_bonded_atoms_when_clean_eV": -2.67, "largest_move_of_a_slab_atom_Å": 0.34, "wavenumbers_cm-1": "320i 54 135 305 319 391 486 609 2023", "structure_Å": "C1 0.00 0.00 0.88; C2 1.71 -0.99 1.78; N3 1.82 -1.05 2.95; Ni(s) 0.45 -0.26 -1.04; Si(s) 0.30 1.77 0.24; Si(s) -1.38 -1.15 0.25; Si(s) 2.27 -1.31 -0.01"}}, "run_times": ["a search for a fragment's poses with the learned potential PET-MAD (111 atoms): 483 s on 16 vCPUs (AMD EPYC).", "a search for a step's saddles with the learned potential PET-MAD (111 atoms): 1,384 s on 16 vCPUs (AMD EPYC).", "rev-vdW-DF2 search for a saddle and its ends in our DFT code, with the learned potential PET-MAD choosing the steps, 2 runs (111 atoms): 601 to 715 s each on 16 vCPUs (AMD EPYC, Intel Xeon).", "rev-vdW-DF2 relaxation of a slab in our DFT code (108 atoms): 33 s on 16 vCPUs (AMD EPYC).", "rev-vdW-DF2 single point on a slab in our DFT code, with a search for lower electronic states, 3 runs (108 to 111 atoms): 26 to 390 s each on 16 vCPUs (AMD EPYC).", "r²SCAN+rVV10 single point on a slab in our DFT code, with a search for lower electronic states, 2 runs (108 to 111 atoms): 128 to 366 s each on 16 vCPUs (AMD EPYC, Intel Xeon).", "optB88-vdW single point on a slab in our DFT code, with a search for lower electronic states, 2 runs (108 to 111 atoms): 47 to 57 s each on 16 vCPUs (AMD EPYC).", "RPBE single point on a slab in our DFT code, with a search for lower electronic states, 2 runs (108 to 111 atoms): 45 to 47 s each on 16 vCPUs (AMD EPYC).", "searches for saddles and their ends with a learned potential, and not DFT (111 atoms): 8 s on one shared H100.", "rev-vdW-DF2 force constants of an adsorbate by finite differences in our DFT code (111 atoms): 345 s on 16 vCPUs (AMD EPYC)."]}